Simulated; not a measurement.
{"formula": "PtSb2", "space_group": "Pa-3", "property": "the elastic constants, and the bulk, shear and Young's moduli, in a hybrid", "method": {"name": "small strains in a hybrid, starting from the crystal as relaxed in r²SCAN0", "program": "dft", "run_in": "r²SCAN0", "as_run": ["The DFT code strained the relaxed crystal in r²SCAN0. Its stresses aren't corrected for its coarse k-mesh, since r²SCAN's gap is so narrow that a strain may close it."], "in_general": "The crystal is strained slightly along each independent direction, in the hybrid that relaxed it and its own magnetic order. Each cell's atoms are relaxed on a coarse k-mesh, and r²SCAN's change of stress on a fine one corrects for that, except in a magnetic or correlated insulator, or where a strain nearly closes r²SCAN's gap. The moduli are Hill's means at 0 K. The DFT code relaxes the crystal and each strained cell's atoms, and gives the stresses. Our own scripts combine them and fit the constants."}, "caution": "Some of these results are doubtful; see the notes after them.", "structure": {"cell": {"a": 6.44}, "sites": [["Pt", "4a", 0, 0, 0], ["Sb", "8c", 0.3759, 0.3759, 0.3759]], "relaxed_in": "r²SCAN0", "starting_structure": "a measured one from the Crystallography Open Database"}, "values": {"bulk_modulus_in_GPa": 134, "shear_modulus_in_GPa": 85, "Young's_modulus_in_GPa": 211}, "notes_on_the_results": {"notes": ["The DFT code strained the relaxed crystal in r²SCAN0. Its stresses aren't corrected for its coarse k-mesh, since r²SCAN's gap is so narrow that a strain may close it.", "Elastic constants in GPa (atoms relaxed under strains of about 1%): C₁₁ = 285, C₁₂ = 58.0, C₄₄ = 70.7.", "A polycrystal, by Hill's mean: bulk modulus 134 GPa, shear modulus 85.5 GPa, Young's modulus 211 GPa, Poisson's ratio 0.24."]}, "run_times": {"this_calculation": ["r²SCAN0 relaxation in a fixed cell for the elastic constants, 3 runs (12 atoms, 32 k-points): from 76 s (3 steps) to 3.9 min (4 steps) on 16 vCPUs (AMD EPYC), summing to 8.6 min."]}}